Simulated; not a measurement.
{"formula": "CoSbSe3", "space_group": "Pnma", "property": "Mössbauer parameters", "of": {"nucleus": "121Sb"}, "method": {"name": "r²SCAN+rVV10", "program": "dft", "known_error": "In our tests its isomer shifts missed 16 measured ones by 0.5 mm/s on average, and its quadrupole couplings missed 83 measured ones of various elements, three of them Sb's, by 10% in the median."}, "notes": ["The parameters are for atoms at rest. Velocities are for the γ ray of 37.13 keV. The coupling is eQVzz, for the ground level's tabulated quadrupole moment Q of −543 mb (Stone, IAEA, INDC(NDS)-0833, 2021).", "The isomer shift is against InSb, from the density at the nucleus by a straight line that is fitted to the measured shifts of 16 sites. In our tests that line put InSb itself at +0.47 mm/s, and not at zero. How well it ranks similar crystals hasn't been tested.", "Spin–orbit coupling is left out, which can move the gradients at and beside Sb. In our tests it moved some heavy elements' by next to nothing, and Bi's in Bi₂Se₃ by over half."], "caution": "The crystal's structure or ground state is in some doubt; see the notes after the results.", "values": {"sites": {"Sb": {"isomer_shift_mm_per_s": -5.25, "quadrupole_coupling_mm_per_s": 8.38, "Vzz_1e21_V_per_m2": -19.1, "asymmetry": 0.22, "Vzz_axis": "at 55° to its shortest bond (to Se)"}}}, "structure": {"cell": {"a": 8.861, "b": 3.696, "c": 13.015}, "sites": [["Co", "4c", 0.1591, 0.25, 0.0458], ["Sb", "4c", 0.0137, 0.25, 0.6642], ["Se", "4c", 0.1811, 0.25, 0.489], ["Se", "4c", 0.2828, 0.25, 0.2089], ["Se", "4c", 0.4979, 0.25, 0.5988]], "relaxed_in": "r²SCAN+rVV10", "starting_structure": "a calculated one from the Alexandria database"}, "ground_state": {"method": "r²SCAN+rVV10", "program": "dft", "energy_above_hull_meV_per_atom": 24, "magnetic_order": "none"}, "notes_on_the_results": {"notes": ["By Löwdin's projections, Sb's valence shell holds 1.86 s and 2.57 p electrons, of which the p orbital along the axis of Vzz holds 0.96 electrons, and the two across it 0.80 each on average. These counts move charge from anions to cations, so they compare only between sites with like neighbours, and to about 0.03 electron. In our tests an imbalance of under 0.2 electron followed the gradient poorly. In a few test crystals an s electron was worth about −19 mm/s of shift, and a p electron +1.", "The remaining notes are on the crystal's structure and ground state.", "In r²SCAN+rVV10, a gap as narrow as this crystal's is often half the real one, or less."]}, "run_times": {"this_property": ["r²SCAN+rVV10 single point with electric field gradients (20 atoms, 84 k-points): 18 s on 16 vCPUs (Intel Xeon).", "r²SCAN+rVV10 single point (20 atoms, 84 k-points): 26 s on 16 vCPUs (Intel Xeon).", "Together these used 12 vCPU-minutes."]}}